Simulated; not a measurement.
{"formula": "C6H15AgF6N3P", "space_group": "P-1", "property": "electric field gradients and quadrupole couplings", "method": {"name": "r²SCAN+rVV10", "program": "dft", "known_error": "In our tests on 74 crystals, 83 quadrupole couplings of various elements lay typically 10% from the measured ones, and within 25% four times in five, though small ones can be far off."}, "notes": ["The gradients are for atoms at rest. Vzz is the tensor's principal value of largest size. A coupling is the size of eQVzz/h, for the isotope's tabulated quadrupole moment Q (Stone, IAEA, INDC(NDS)-0833, 2021). A site's number counts its element's sites in the structure's order.", "Our tests had no ²H, and no ¹⁴N in a molecule. Where water or a CH₃, NH₃ or NH₄ group turns, a measured coupling is an average, and can be far smaller.", "The remaining notes are on the crystal's structure and ground state.", "r²SCAN+rVV10 puts Cu's and Ag's filled d levels too high, so such a compound's gap is typically 0.6 to 1.1 eV too narrow, and can close."], "caution": "Some of these results are doubtful; see the notes after them.", "structure": {"cell": {"a": 6.573, "b": 9.038, "c": 9.831, "alpha": 105.82, "beta": 100.1, "gamma": 97.55}, "sites": [["Ag", "2i", 0.1576, 0.2556, 0.3356], ["C", "2i", 0.2511, 0.5939, 0.6171], ["C", "2i", 0.3449, 0.7671, 0.6869], ["C", "2i", 0.3981, 0.4888, 0.657], ["C", "2i", 0.4155, 0.8051, 0.8504], ["C", "2i", 0.4474, 0.3031, 0.1012], ["C", "2i", 0.4548, 0.5249, 0.8215], ["P", "2i", 0.1744, 0.8166, 0.2223], ["N", "2i", 0.1848, 0.86, 0.6542], ["N", "2i", 0.2306, 0.2689, 0.1246], ["N", "2i", 0.2987, 0.3235, 0.5813], ["H", "2i", 0.1059, 0.5686, 0.6552], ["H", "2i", 0.1469, 0.3435, 0.0894], ["H", "2i", 0.1593, 0.1609, 0.0566], ["H", "2i", 0.1745, 0.8657, 0.5515], ["H", "2i", 0.2054, 0.5671, 0.4993], ["H", "2i", 0.1781, 0.2949, 0.6274], ["H", "2i", 0.2316, 0.9726, 0.7194], ["H", "2i", 0.2747, 0.7951, 0.8952], ["H", "2i", 0.3107, 0.4972, 0.8588], ["H", "2i", 0.4028, 0.2543, 0.6022], ["H", "2i", 0.4361, 0.282, -0.0153], ["H", "2i", 0.4384, 0.5494, 0.1479], ["H", "2i", 0.4821, 0.7963, 0.6423], ["H", "2i", 0.4577, 0.4892, 0.3816], ["H", "2i", 0.4987, 0.9267, 0.8959], ["F", "2i", 0.0779, 0.2112, 0.7902], ["F", "2i", 0.1428, 0.6708, 0.0775], ["F", "2i", 0.1508, 0.9345, 0.1253], ["F", "2i", 0.1958, 0.6983, 0.3199], ["F", "2i", 0.2054, 0.961, 0.3691], ["F", "2i", 0.4258, 0.8462, 0.2355]], "relaxed_in": "r²SCAN+rVV10", "starting_structure": "a measured one from the Crystallography Open Database"}, "values": {"sites": {"Ag": {"Vzz_1e21_V_per_m2": 20.7, "asymmetry": 0.47}, "C1": {"Vzz_1e21_V_per_m2": 0.42, "asymmetry": 0.89}, "C2": {"Vzz_1e21_V_per_m2": 2.34, "asymmetry": 0.22}, "C3": {"Vzz_1e21_V_per_m2": 2.49, "asymmetry": 0.22}, "C4": {"Vzz_1e21_V_per_m2": -0.54, "asymmetry": 0.33}, "C5": {"Vzz_1e21_V_per_m2": 2.69, "asymmetry": 0.3}, "C6": {"Vzz_1e21_V_per_m2": -0.54, "asymmetry": 0.32}, "P": {"Vzz_1e21_V_per_m2": 0.167, "asymmetry": 0.78}, "N1": {"Vzz_1e21_V_per_m2": -7.43, "asymmetry": 0.27, "Vzz_axis": "at 66° to the line to its nearest atom, an H", "isotope": "14N", "quadrupole_coupling_size_MHz": 3.67, "highest_NQR_line_MHz": 3.0}, "N2": {"Vzz_1e21_V_per_m2": -6.56, "asymmetry": 0.26, "Vzz_axis": "at 65° to the line to its nearest atom, an H", "isotope": "14N", "quadrupole_coupling_size_MHz": 3.24, "highest_NQR_line_MHz": 2.64}, "N3": {"Vzz_1e21_V_per_m2": -6.97, "asymmetry": 0.27, "Vzz_axis": "at 65° to the line to its nearest atom, an H", "isotope": "14N", "quadrupole_coupling_size_MHz": 3.44, "highest_NQR_line_MHz": 2.82}, "H1": {"Vzz_1e21_V_per_m2": 2.59, "asymmetry": 0.03, "isotope": "2H", "quadrupole_coupling_size_MHz": 0.179, "highest_NQR_line_MHz": 0.136}, "H2": {"Vzz_1e21_V_per_m2": 3.49, "asymmetry": 0.1, "isotope": "2H", "quadrupole_coupling_size_MHz": 0.241, "highest_NQR_line_MHz": 0.187}, "H3": {"Vzz_1e21_V_per_m2": 3.54, "asymmetry": 0.1, "isotope": "2H", "quadrupole_coupling_size_MHz": 0.245, "highest_NQR_line_MHz": 0.19}, "H4": {"Vzz_1e21_V_per_m2": 3.54, "asymmetry": 0.11, "isotope": "2H", "quadrupole_coupling_size_MHz": 0.245, "highest_NQR_line_MHz": 0.19}, "H5": {"Vzz_1e21_V_per_m2": 2.71, "asymmetry": 0.02, "isotope": "2H", "quadrupole_coupling_size_MHz": 0.187, "highest_NQR_line_MHz": 0.141}, "H6": {"Vzz_1e21_V_per_m2": 3.48, "asymmetry": 0.11, "isotope": "2H", "quadrupole_coupling_size_MHz": 0.24, "highest_NQR_line_MHz": 0.187}, "H7": {"Vzz_1e21_V_per_m2": 3.58, "asymmetry": 0.13, "isotope": "2H", "quadrupole_coupling_size_MHz": 0.247, "highest_NQR_line_MHz": 0.193}, "H8": {"Vzz_1e21_V_per_m2": 2.68, "asymmetry": 0.02, "isotope": "2H", "quadrupole_coupling_size_MHz": 0.185, "highest_NQR_line_MHz": 0.14}, "H9": {"Vzz_1e21_V_per_m2": 2.68, "asymmetry": 0.03, "isotope": "2H", "quadrupole_coupling_size_MHz": 0.185, "highest_NQR_line_MHz": 0.14}, "H10": {"Vzz_1e21_V_per_m2": 3.51, "asymmetry": 0.11, "isotope": "2H", "quadrupole_coupling_size_MHz": 0.243, "highest_NQR_line_MHz": 0.189}, "H11": {"Vzz_1e21_V_per_m2": 2.61, "asymmetry": 0.03, "isotope": "2H", "quadrupole_coupling_size_MHz": 0.18, "highest_NQR_line_MHz": 0.137}, "H12": {"Vzz_1e21_V_per_m2": 2.71, "asymmetry": 0.02, "isotope": "2H", "quadrupole_coupling_size_MHz": 0.187, "highest_NQR_line_MHz": 0.142}, "H13": {"Vzz_1e21_V_per_m2": 2.57, "asymmetry": 0.04, "isotope": "2H", "quadrupole_coupling_size_MHz": 0.177, "highest_NQR_line_MHz": 0.135}, "H14": {"Vzz_1e21_V_per_m2": 2.65, "asymmetry": 0.05, "isotope": "2H", "quadrupole_coupling_size_MHz": 0.183, "highest_NQR_line_MHz": 0.139}, "H15": {"Vzz_1e21_V_per_m2": 2.72, "asymmetry": 0.03, "isotope": "2H", "quadrupole_coupling_size_MHz": 0.188, "highest_NQR_line_MHz": 0.142}, "F1": {"Vzz_1e21_V_per_m2": 18.8, "asymmetry": 0.03}, "F2": {"Vzz_1e21_V_per_m2": 19.1, "asymmetry": 0.03}, "F3": {"Vzz_1e21_V_per_m2": 19.1, "asymmetry": 0.02}, "F4": {"Vzz_1e21_V_per_m2": 18.8, "asymmetry": 0.03}, "F5": {"Vzz_1e21_V_per_m2": 18.9, "asymmetry": 0.07}, "F6": {"Vzz_1e21_V_per_m2": 19.1, "asymmetry": 0.04}}}, "ground_state": {"method": "r²SCAN+rVV10", "program": "dft", "energy_above_hull_meV_per_atom": 100, "magnetic_order": "none"}, "notes_on_the_results": {"notes": ["By Löwdin's projections, N1's p orbital along the axis of Vzz holds 1.72 electrons, and the two across it 1.26 each on average; N2's p orbital along the axis of Vzz holds 1.68 electrons, and the two across it 1.28 each on average; N3's p orbital along the axis of Vzz holds 1.70 electrons, and the two across it 1.27 each on average. These counts move charge from anions to cations, so they compare only between sites with like neighbours, and to about 0.03 electron. In our tests such counts followed large changes of a gradient, but not always those of about 10%.", "Where the asymmetry is near 1, Vzz's sign and axis say little.", "The remaining notes are on the crystal's structure and ground state.", "Its volume ends 6% smaller than in the measured structure from which it began. The calculation leaves out thermal and zero-point expansion."]}, "run_times": {"this_property": ["r²SCAN+rVV10 single point with electric field gradients (64 atoms, 96 k-points): 32 s on 16 vCPUs (AMD EPYC).", "r²SCAN+rVV10 single point (64 atoms, 96 k-points): 58 s on 16 vCPUs (AMD EPYC).", "Together these used 24 vCPU-minutes."]}}